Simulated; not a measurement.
{"formula": "Ca3AlN3", "space_group": "P2_1/c", "property": "point defect", "of": {"defect": "interstitial N"}, "method": {"name": "HSE06 supercell at one k-point, with the atoms held where r²SCAN left them after a search in PBEsol, and corrected for its size", "program": "VASP 6.6.1, with our DFT code for the band gap and the permittivities, and pydefect 0.10.1 for the correction"}, "notes": ["Charges from +3 to −3 were calculated, in a supercell of 112 atoms whose images lie 12.2 Å apart. There, at one mean-value k-point, away from Γ, VASP relaxed 25 defect structures with PBEsol, and then, with r²SCAN, the best at each charge that the defect held. A relaxation stops, often at its first step in the second functional, once it is predicted to gain under 4 meV more in the first or 8 meV in the second, and that gain is counted. One that runs out of steps may have up to 50 meV left. The size correction (after Kumagai and Oba) uses a static permittivity of 15 to 22 by axis.", "The search stops at a charge of +3, though the defect has more electrons to lose. So a level may be missing where the Fermi level is low.", "Each charge's spin was chosen at a k-point that splits degenerate levels, and in PBEsol unless another came close there, so a higher one may be the true one. Only its likeliest places were calculated, so a lower one may have been missed. Only the nearest neighbours are listed, so longer bonds may be left out.", "The remaining notes are on the crystal's structure and ground state.", "The gap in r²SCAN is typically 20 to 30% too narrow, by our tests."], "caution": "Some of these results are doubtful; see the notes after them.", "values": {"host_band_gap_eV": 3.64, "stable_charges": [3, 1, 0, -1, -3], "further_charges_may_be_stable": true, "transition_levels": [{"charges": "+3/+1", "above_valence_band_eV": 0.48, "below_conduction_band_eV": 3.16}, {"charges": "+1/0", "above_valence_band_eV": 0.98, "below_conduction_band_eV": 2.66}, {"charges": "0/-1", "above_valence_band_eV": 1.33, "below_conduction_band_eV": 2.31}, {"charges": "-1/-3", "above_valence_band_eV": 3.0, "below_conduction_band_eV": 0.64}]}, "structure": {"cell": {"a": 6.854, "b": 6.099, "c": 9.761, "beta": 93.83}, "sites": [["Ca", "4e", 0.076, 0.1419, 0.1495], ["Ca", "4e", 0.3529, 0.7175, 0.8047], ["Ca", "4e", 0.3729, 0.2069, 0.9238], ["Al", "4e", 0.1601, 0.5904, 0.0601], ["N", "4e", 0.1033, 0.0389, 0.3823], ["N", "4e", 0.2585, 0.6242, 0.5288], ["N", "4e", 0.3397, 0.0685, 0.6762]], "relaxed_in": "r²SCAN", "starting_structure": "a calculated one from the Materials Project"}, "ground_state": {"method": "r²SCAN", "program": "our DFT code", "energy_above_hull_meV_per_atom": 0, "magnetic_order": "none"}, "notes_on_the_results": {"notes": ["VASP then ran HSE06 on eight of the defect's structures and on the perfect cell, with the atoms held. Those are the states that were stable in r²SCAN or might become so, and the hybrid hasn't tested any other charge. The valence-band top is the perfect cell's highest level, moved by r²SCAN's step from its k-point to the true top, and the gap of 3.6 eV is HSE06's by our DFT code.", "As the Fermi level rises through the gap, the defect's charge goes from +3 to +1, then 0, then −1, then −3. (+3/+1) lies 0.48 eV above the valence-band top and 3.16 eV below the conduction-band bottom. It takes more than one electron at once (negative U), and there the charge +2 lies 0.21 eV higher. (+1/0) lies 0.98 eV above the valence-band top and 2.66 eV below the conduction-band bottom. (0/−1) lies 1.33 eV above the valence-band top and 2.31 eV below the conduction-band bottom. (−1/−3) lies 3.00 eV above the valence-band top and 0.64 eV below the conduction-band bottom. It takes more than one electron at once (negative U), and there the charge −2 lies 1.23 eV higher.", "Counting from the valence-band top, the study from r²SCAN's energies, in the same gap, has (+3/+1) at 0.42 eV; (+1/0) at 1.06 eV; (0/−1) at 1.36 eV; (−1/−3) at 2.94 eV.", "At a charge of −3, it has 2 Al at 1.87 Å and 4 Ca at 2.32 Å, and 2 N atoms have moved 0.7 Å away from it. At a charge of −1, it has 1 N at 1.50 Å. At a charge of 0, with one unpaired electron and 80% of the atoms' spin on two N, it has 1 N at 1.39 Å. At a charge of +1, with two unpaired electrons and 80% of the atoms' spin on two N, it has 1 N at 1.32 Å. At a charge of +3, it has 2 N at 1.35 to 1.38 Å, and one N atom has moved 1.0 Å towards it.", "At a charge of +1, HSE06 leaves a force of 2.1 eV/Å, net of any in the perfect cell, on an atom, so that state might gain up to some tenths of an eV by relaxing.", "In the study in r²SCAN, the last hole at a charge of +3 is bound hardly more deeply, if at all, than one that traps itself in the perfect crystal, which gains 0.31 eV with its self-interaction avoided. So it may belong or pass to the host, and that charge may not be stable. HSE06 often makes so wide a gap too narrow, by a few tenths of an eV or, in the widest, by over 2 eV, so levels may lie further from one edge or both than is given, and one just inside the true gap may be missed."], "on_the_method": {"known_error": "This sort of defect wasn't checked systematically, but donors' levels deeper than 0.1 eV were 0.3 eV from measured ones on average, and anion vacancies' 0.5 eV."}}, "run_times": {"this_property": ["Our DFT code, r²SCAN single point (28 atoms, 24 k-points): 16 s on 4 vCPUs (AMD EPYC).", "Our DFT code, HSE06 single point with band energies (28 atoms, 18 k-points, bands at 6 k-points): 2.1 min on 16 vCPUs (AMD EPYC).", "Our DFT code, r²SCAN single point with band energies (28 atoms, 48 k-points, bands at 4 k-points): 11 s on 16 vCPUs (AMD EPYC).", "Our DFT code, r²SCAN DFPT Γ-point phonons, permittivity and Born charges with their ground state (28 atoms, 24 k-points, further k-points of its own for the field's response): 81 s on 16 vCPUs (AMD EPYC).", "pydefect, finite-size charge corrections, 42 runs: 2 to 5 s each on 4 vCPUs, summing to 2.0 min.", "Its runs, timed or not, include those on the perfect crystal, and the semilocal search for the defect's structures."]}}